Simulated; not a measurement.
{"formula": "Rb6Si10O23", "space_group": "Amm2", "property": "electronic permittivity and Born charges", "method": {"name": "HSE06 perturbation theory, with the ions held, on the structure from r²SCAN", "program": "dft", "known_error": "In our tests of HSE06 on 19 crystals without moments, the electronic permittivity was typically 2% from the measured one, and at worst 35% too low."}, "notes": ["The indices and the reflectance, at normal incidence, hold well below the gap and above the vibrations, and the polarisability is by Clausius and Mossotti's relation. A single permittivity is a mean over directions, and the single index and the reflectance follow from the mean electronic permittivity. The principal indices are listed lowest first, and the birefringence is their spread.", "Tensors have x along a and y in the plane of a and b, and a Born tensor is that of the atom at its site's listed position, with a row for each direction of the field. An element's sites are numbered in the structure's order.", "The structure's stability wasn't tested in HSE06.", "The remaining notes are on the crystal's structure and ground state.", "The gap in r²SCAN is typically 20 to 30% too narrow, by our tests."], "structure": {"cell": {"a": 8.06, "b": 16.308, "c": 9.344}, "sites": [["Rb", "2a", 0, 0, 0], ["Rb", "2b", 0.5, 0, 0.0076], ["Rb", "4d", 0, 0.1215, 0.6356], ["Rb", "4e", 0.5, 0.1189, 0.6487], ["Si", "4c", 0.1997, 0, 0.3559], ["Si", "8f", 0.1906, 0.1955, 0.9734], ["Si", "8f", 0.3119, 0.1731, 0.2745], ["O", "2a", 0, 0, 0.3256], ["O", "4c", 0.2481, 0, 0.5184], ["O", "4d", 0, 0.1872, 0.0346], ["O", "4e", 0.5, 0.1854, 0.3337], ["O", "8f", 0.1906, 0.2147, 0.3906], ["O", "8f", 0.2493, 0.1208, 0.881], ["O", "8f", 0.2705, 0.077, 0.2582], ["O", "8f", 0.2999, 0.2159, 0.1191]], "relaxed_in": "r²SCAN", "starting_structure": "a measured one from the Crystallography Open Database"}, "values": {"electronic_permittivity": 2.33, "refractive_index": 1.53, "principal_refractive_indices": [1.523, 1.527, 1.528], "birefringence": 0.005, "reflectance_below_the_gap": 0.043, "electronic_polarisability_Å3_per_formula_unit": 45.0, "electronic_permittivity_tensor": [[2.32, 0, 0], [0, 2.33, 0], [0, 0, 2.33]], "born_charges_e": [{"site": "Rb1", "mean": 1.22, "tensor": [[1.13, 0, 0], [0, 1.43, 0], [0, 0, 1.09]]}, {"site": "Rb2", "mean": 1.25, "tensor": [[1.33, 0, 0], [0, 1.31, 0], [0, 0, 1.11]]}, {"site": "Rb3", "mean": 1.21, "tensor": [[1.18, 0, 0], [0, 1.17, 0.08], [0, 0.06, 1.29]]}, {"site": "Rb4", "mean": 1.25, "tensor": [[1.29, 0, 0], [0, 1.18, 0.1], [0, 0.09, 1.28]]}, {"site": "Si1", "mean": 3.09, "tensor": [[3.17, 0, -0.07], [0, 3.27, 0], [-0.1, 0, 2.85]]}, {"site": "Si2", "mean": 3.02, "tensor": [[3.03, 0.23, -0.17], [-0.07, 2.91, -0.16], [0.26, -0.11, 3.12]]}, {"site": "Si3", "mean": 3.28, "tensor": [[3.3, 0.11, 0.3], [-0.14, 3.28, 0.28], [-0.2, -0.19, 3.28]]}, {"site": "O1", "mean": -1.79, "tensor": [[-3.07, 0, 0], [0, -1.08, 0], [0, 0, -1.22]]}, {"site": "O2", "mean": -1.58, "tensor": [[-1.47, 0, -0.15], [0, -1.5, 0], [-0.12, 0, -1.77]]}, {"site": "O3", "mean": -1.72, "tensor": [[-2.79, 0, 0], [0, -1.17, 0.02], [0, -0.04, -1.21]]}, {"site": "O4", "mean": -1.74, "tensor": [[-2.85, 0, 0], [0, -1.12, -0.07], [0, 0.01, -1.26]]}, {"site": "O5", "mean": -1.7, "tensor": [[-1.33, 0.35, 0.4], [0.3, -2.05, -0.66], [0.39, -0.69, -1.72]]}, {"site": "O6", "mean": -1.58, "tensor": [[-1.49, 0.11, 0.14], [0.13, -1.67, -0.14], [0.08, -0.14, -1.59]]}, {"site": "O7", "mean": -1.74, "tensor": [[-1.26, -0.54, 0.17], [-0.44, -2.56, 0.42], [0.17, 0.4, -1.38]]}, {"site": "O8", "mean": -1.71, "tensor": [[-1.36, -0.07, -0.58], [0.01, -1.24, 0.18], [-0.52, 0.18, -2.54]]}]}, "ground_state": {"method": "r²SCAN", "program": "dft", "energy_above_hull_meV_per_atom": 0, "magnetic_order": "none"}, "run_times": {"this_property": ["HSE06 single point (39 atoms, 6 k-points): 35 s on 16 vCPUs (Intel Xeon).", "HSE06 DFPT permittivity and Born charges with their ground state (39 atoms, 6 k-points, further k-points of its own for the field's response): 98 s on 32 vCPUs (Intel Xeon).", "Together these used 62 vCPU-minutes."]}}